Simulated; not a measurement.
{"formula": "RhPd4Zn5", "space_group": "P4/mmm", "property": "relaxed structure and formation energy", "method": {"name": "r²SCAN", "program": "dft", "known_error": "On alloys and other crystals with few anions or none in our tests, it missed measured formation enthalpies by 0.05 eV per atom and volumes by 1.5% on average. Its competing phases and elements may have used any of our builds. Put on one zero, their energies agreed within 0.13 meV per atom in nine of ten, but about one magnetic run in fifty ended in another state."}, "notes": ["A learned potential took the relaxation's first steps, and DFT finished it. No distortion of lower symmetry was looked for, except any that an order of spins or orbitals brings, so the crystal may be unstable against one.", "The hull is built from a list of measured and predicted phases of these elements, in the same method. Most of those were relaxed by a learned potential and then loosely by DFT, which in a few left the potential's cell as it was.", "In our tests the cohesive energies of 22 transition metals missed by 0.4 eV per atom on average, and a compound carries its elements' errors in proportion.", "The states at the Fermi level are averaged over about 0.1 eV.", "A label such as Pd1 counts that element's sites, in the structure's order.", "The formation energy is relative to fcc Rh, fcc Pd (ferromagnetic in r²SCAN, unlike the real metal; the moments lower that metal by about 10 meV per Pd atom) and hcp Zn.", "Our list of phases has no other structure of this formula, so none was compared."], "structure": {"cell": {"a": 3.051, "c": 14.798}, "sites": [["Rh", "1a", 0, 0, 0], ["Pd", "2g", 0, 0, 0.1996], ["Pd", "2g", 0, 0, 0.3998], ["Zn", "1d", 0.5, 0.5, 0.5], ["Zn", "2h", 0.5, 0.5, 0.0958], ["Zn", "2h", 0.5, 0.5, 0.2987]], "relaxed_in": "r²SCAN", "before_relaxation": {"source": "a calculated one from the Alexandria database", "space_group": "P4/mmm", "cell": {"a": 3.098, "c": 14.877}, "sites": [["Rh", "1a", 0, 0, 0], ["Pd", "2g", 0, 0, 0.1999], ["Pd", "2g", 0, 0, 0.4], ["Zn", "1d", 0.5, 0.5, 0.5], ["Zn", "2h", 0.5, 0.5, 0.0966], ["Zn", "2h", 0.5, 0.5, 0.2994]]}}, "values": {"formation_energy_eV_per_atom": -0.579, "energy_above_hull_meV_per_atom": 9, "cohesive_energy_eV_per_atom": 3.5, "band_gap_eV": 0.0, "states_at_fermi_level_per_eV_per_atom": 0.27, "unenhanced_sommerfeld_coefficient_mJ_per_K2_per_mol_of_atoms": 0.63, "density_g_per_cm3": 10.32, "volume_Å3_per_atom": 13.77, "magnetic_order": "none", "dimensions_of_bonding": 3, "is_polar": false, "nearest_neighbours_Å": {"Rh–Zn": 2.58, "Pd–Zn": 2.61}, "neighbours": {"Rh": "8 Zn at 2.58 Å, 2 Pd at 2.95 Å and 4 Rh at 3.05 Å", "Pd1": "8 Zn (4 at 2.61 and 4 at 2.65 Å), 1 Rh at 2.95 Å and 5 Pd (1 at 2.96 and 4 at 3.05 Å)", "Pd2": "8 Zn (4 at 2.62 and 4 at 2.63 Å) and 6 Pd (2 at 2.96 and 4 at 3.05 Å)", "Zn1": "8 Pd at 2.62 Å and 6 Zn (2 at 2.98 and 4 at 3.05 Å)", "Zn2": "4 Rh at 2.58 Å, 4 Pd at 2.65 Å and 6 Zn (1 at 2.83, 1 at 3.00 and 4 at 3.05 Å)", "Zn3": "8 Pd (4 at 2.61 and 4 at 2.63 Å) and 6 Zn (1 at 2.98, 1 at 3.00 and 4 at 3.05 Å)"}, "lowest_mixture_of_other_formulas": [{"formula": "RhPd3Zn4", "space_group": "Pmmm", "share_of_atoms": 0.8, "formation_energy_eV_per_atom": -0.586, "structure_is_from": "Alexandria"}, {"formula": "PdZn", "space_group": "P4/mmm", "share_of_atoms": 0.2, "formation_energy_eV_per_atom": -0.596, "structure_is_from": "the Materials Project"}], "energy_above_that_mixture_meV_per_atom": 9}, "notes_on_the_results": {"notes": ["No lower state came from starting with parallel spins."]}, "run_times": {"relaxation_and_ground_state": ["The learned potential PET-MAD, first guess at the structure, which DFT may not use (10 atoms): 14 s on 4 vCPUs (AMD EPYC).", "r²SCAN single point, 5 runs (10 atoms): from 13 s (64 k-points, spin-polarised) to 24 s (676 k-points) on 4 vCPUs (AMD EPYC), summing to 89 s.", "r²SCAN relaxation (10 atoms, 288 k-points, 5 steps): 27 s on 4 vCPUs (AMD EPYC).", "r²SCAN relaxation (10 atoms, 676 k-points, 4 steps): 9 s on 16 vCPUs (AMD EPYC).", "r²SCAN single point with band energies (10 atoms, 324 k-points, bands at 169 k-points): 9 s on 16 vCPUs (AMD EPYC).", "Together these used 13 vCPU-minutes."]}}